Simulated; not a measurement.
{"formula": "RuIrF6", "space_group": "P312", "property": "Mössbauer parameters", "of": {"nucleus": "99Ru"}, "method": {"name": "r²SCAN", "program": "dft", "known_error": "In our tests its isomer shifts missed 11 measured ones by 0.06 mm/s on average, of a range of 1.9."}, "notes": ["The parameters are for atoms at rest. Velocities are for the γ ray of 89.4 keV. The coupling is eQVzz, for the excited level's tabulated quadrupole moment Q of +231 mb (Stone, IAEA, INDC(NDS)-0833, 2021).", "The hyperfine field rests on the calculated magnetic order, leaves out its orbital and dipolar parts, which can be as large, and isn't given as a value. In our tests on two oxides, with parallel spins, it was 0.9 and 2.9 times the measured one.", "The isomer shift is against Ru metal, from the density at the nucleus by a straight line that is fitted to the measured shifts of 11 sites. Four of those are complex ions, which we calculated in salts of our own choice. We haven't compared this nucleus's calculated couplings with measured ones.", "Spin–orbit coupling is left out, which can move the gradients at and beside Ir. In our tests it moved some heavy elements' by next to nothing, and Bi's in Bi₂Se₃ by over half.", "The gradients are those of the magnetic state, whose order, uneven filling of the orbitals or slight distortion can give a site a gradient or an asymmetry that the structure's symmetry forbids.", "The gradient at Ru depends on how its open d shell is filled, which spin–orbit coupling, left out here, can change. In our tests on four salts of Fe with nearly degenerate d orbitals, the splittings were mostly 1.6 to 3 times too large.", "The remaining notes are on the crystal's structure and ground state.", "With spin–orbit coupling a gap in r²SCAN is usually too narrow, so it needn't be nearer the real one than the gap without.", "The magnetic orders were compared without spin–orbit coupling, which is strong on Ru, and can change which is lowest.", "r²SCAN can choose the wrong magnetic order, or give one to a crystal that really has none."], "caution": "The crystal's structure or ground state is in some doubt; see the notes after the results.", "structure": {"cell": {"a": 4.882, "c": 4.582}, "sites": [["Ru", "1a", 0, 0, 0], ["Ir", "1d", "1/3", "2/3", 0.5], ["F", "6l", 0.3395, 0.0098, 0.2532]], "relaxed_in": "r²SCAN", "starting_structure": "a calculated one from the Alexandria database"}, "values": {"sites": {"Ru": {"isomer_shift_mm_per_s": -0.83, "quadrupole_coupling_mm_per_s": 1.39, "Vzz_1e21_V_per_m2": 18.0, "asymmetry": 0, "Vzz_axis": "along c", "contact_hyperfine_field_T": null}}}, "ground_state": {"method": "r²SCAN", "program": "dft", "energy_above_hull_meV_per_atom": 34, "magnetic_order": "antiferromagnetic"}, "notes_on_the_results": {"notes": ["At Ru the calculation gives a contact hyperfine field of size 22.9 T.", "By Löwdin's projections, Ru's d orbitals hold 6.24 electrons, and dxy + dx²−y² − (dxz + dyz)/2 − dz² is +0.53, with z along the axis of Vzz. These counts move charge from anions to cations, so they compare only between sites with like neighbours, and to about 0.03 electron. A positive imbalance makes Vzz more positive, but uneven p orbitals, which aren't counted, often outweigh it.", "The remaining notes are on the crystal's structure and ground state.", "Without a U, the gap in r²SCAN of a compound with moments on an open d shell can be several times too narrow."]}, "run_times": {"this_property": ["r²SCAN single point with electric field gradients (16 atoms, 256 k-points, spin-polarised): 7 s on 16 vCPUs (AMD EPYC).", "r²SCAN single point (16 atoms, 256 k-points, spin-polarised): 7 s on 16 vCPUs (AMD EPYC).", "Together these used 3.7 vCPU-minutes."]}}